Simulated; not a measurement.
{"formula": "Hg3BeSe4", "space_group": "I-42m", "property": "relaxed structure and formation energy", "method": {"name": "r²SCAN+rVV10", "program": "dft", "known_error": "On compounds with a large volume per atom in our tests, it missed measured formation enthalpies by 0.06 eV per atom and volumes by 1.7% on average. Its competing phases and elements may have used one too. Put on one zero, their energies agreed within 0.13 meV per atom in nine of ten, but about one magnetic run in fifty ended in another state."}, "notes": ["A learned potential took the relaxation's first steps, and DFT finished it. No distortion of lower symmetry was looked for, except any that an order of spins or orbitals brings, so the crystal may be unstable against one.", "The values with spin–orbit coupling rest on a further run, with no atom moved. All the others leave it out.", "The hull is built from a list of measured and predicted phases of these elements, in the same method. Most of those were relaxed by a learned potential and then loosely by DFT, which in a few left the potential's cell as it was.", "A label such as Hg1 counts that element's sites, in the structure's order.", "The formation energy is relative to solid Hg, hcp Be and trigonal Se.", "Our list of phases has no other structure of this formula, so none was compared."], "caution": "Some of these results are doubtful; see the notes after them.", "structure": {"cell": {"a": 5.894, "c": 11.666}, "sites": [["Hg", "2a", 0, 0, 0], ["Hg", "4d", 0, 0.5, 0.25], ["Be", "2b", 0, 0, 0.5], ["Se", "8i", 0.2191, 0.2191, 0.3886]], "relaxed_in": "r²SCAN+rVV10", "before_relaxation": {"source": "a calculated one from the Alexandria database", "space_group": "I-42m", "cell": {"a": 5.99, "c": 11.896}, "sites": [["Hg", "2a", 0, 0, 0], ["Hg", "4d", 0, 0.5, 0.25], ["Be", "2b", 0, 0, 0.5], ["Se", "8i", 0.2176, 0.2176, 0.3892]]}}, "values": {"formation_energy_eV_per_atom": -0.388, "energy_above_hull_meV_per_atom": 38, "cohesive_energy_eV_per_atom": 2.5, "band_gap_eV": 0.3, "gap_is_direct": true, "least_direct_gap_eV": 0.3, "density_g_per_cm3": 7.59, "volume_Å3_per_atom": 25.33, "magnetic_order": "none", "formation_energy_with_spin_orbit_eV_per_atom": -0.398, "band_gap_with_spin_orbit_eV": 0.2, "least_direct_gap_with_spin_orbit_eV": 0.2, "dimensions_of_bonding": 3, "is_polar": false, "nearest_neighbours_Å": {"Be–Se": 2.24, "Hg–Se": 2.65}, "neighbours": {"Hg1": "4 Se at 2.68 Å [HgSe₄ tetrahedron, angles 104 to 122°]", "Hg2": "4 Se at 2.65 Å [HgSe₄ tetrahedron, angles 105 to 112°]", "Be": "4 Se at 2.24 Å [BeSe₄ tetrahedron]", "Se": "1 Be at 2.24 Å and 3 Hg (2 at 2.65 and 1 at 2.68 Å)"}, "lowest_mixture_of_other_formulas": [{"formula": "HgSe", "space_group": "P3_221", "share_of_atoms": 0.75, "formation_energy_eV_per_atom": -0.254, "structure_is_from": "the Materials Project"}, {"formula": "BeSe", "space_group": "F-43m", "share_of_atoms": 0.25, "formation_energy_eV_per_atom": -0.943, "structure_is_from": "the Materials Project"}], "energy_above_that_mixture_meV_per_atom": 38}, "notes_on_the_results": {"notes": ["With a gap as narrow as this crystal's, r²SCAN+rVV10 can put the wrong valley lowest, as it does in Ge.", "Through its 4 Se, each Hg shares corners with 8 Hg (Hg–Se–Hg 102 to 104°) and 4 Be. Through its 4 Se, Be shares corners with 12 Hg.", "The HgSe in the mixture lies 24 meV per atom below its usual form, which is in space group F-43m (COD 9000047).", "No moments survive from a start with parallel spins.", "The band gap is direct, at Γ.", "Spin–orbit coupling changes the gap by at most a third, and on average narrows the direct gaps by under a third of the least one, so the bands are taken not to be inverted by it.", "In r²SCAN+rVV10, a gap as narrow as this crystal's is often half the real one, or less."]}, "run_times": {"relaxation_and_ground_state": ["The learned potential PET-MAD, first guess at the structure, which DFT may not use (8 atoms): 10 s on 4 vCPUs (AMD EPYC).", "r²SCAN+rVV10 single point, 6 runs (8 atoms): from 7 s (75 k-points, light settings) to 17 s (256 k-points) on 4 vCPUs (AMD EPYC), summing to 70 s.", "r²SCAN+rVV10 relaxation (8 atoms, 5×5×5 k-mesh, 4 steps): 14 s on 4 vCPUs (AMD EPYC).", "r²SCAN+rVV10 single point with band energies, 3 runs (8 atoms, 147 k-points): from 9 s (bands at 3 k-points) to 20 s (bands at 70 k-points) on 4 vCPUs (AMD EPYC), summing to 40 s.", "r²SCAN+rVV10+SOC single point with band energies, 2 runs (8 atoms, 75 k-points): 11 s (bands at 7 k-points) and 15 s (with a search for the band edges over many further k-points) on 16 vCPUs (AMD EPYC).", "Together these used 16 vCPU-minutes."]}}